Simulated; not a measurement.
{"formula": "Th2N2Po", "space_group": "I4/mmm", "property": "orbital make-up of the electronic states", "method": {"name": "r²SCAN, with Löwdin's projections of the states", "program": "our DFT code", "known_error": "In our tests on 61 crystals, our DFT code and VASP agreed within 0.05 eV on a centre and 1 point on a share nine times in ten, but another choice of orbitals often changes a share by 10 to 60% of itself, and typically moves a centre by 0.1 eV, or by 0.3 for an early metal's d and 0.7 for a metal's p."}, "notes": ["Our DFT code projects the states on free atoms' orbitals, made orthogonal by Löwdin's method, and our own script averages over energy, so counts and shares are approximate.", "A shell's centre is the mean energy of the middle 80% of its filled states, over all its element's atoms, and its marks are the means around their 10% and 90% points. Its count includes its share of the bonds, so a formally empty shell has one too.", "What a shell has below the lowest energy that is counted, as in the 2s bands of N, O and F, is left out, so its count can be short.", "Energies are from the valence-band top, and states are counted down to −12 eV. A shell may have gaps between its marks, so its centre is a mean and needn't be a level. Weight in a distant band can pull a mark far out, and the centre too.", "The shares of the highest filled and the lowest empty state are means over any states that are degenerate with them. Those within 0.3 eV can differ, since a flatter band nearby can outweigh that state.", "In reality the 5f states of Th are much changed by spin–orbit coupling and by correlation, which are left out, so their figures are only a rough guide.", "The rest of the states lies in shells that aren't named, such as most elements' outer s, or in no orbital, as between the atoms. Most metals' empty p shells aren't projected on, so their neighbours' counts and shares take in part of that weight.", "The d shell of Th is wide enough to take in part of the neighbours' states, so its weight in the filled states can be too high.", "The f shell of Th is empty in the free atom, so its count is mixed in from other states, and its weight in the filled states depends much on the projection.", "r²SCAN puts the empty f levels of Th too low, so their share of the lowest empty states can be too high.", "These states are calculated without spin–orbit coupling, which would split Po 6p, Th 5f and Th 6d.", "The remaining notes are on the crystal's structure and ground state.", "Rough estimates, from structures that learned potentials relaxed, put some other structures of this formula higher, and DFT didn't calculate them.", "Nearly all the compounds of Po from which the hull is built are copies of like elements' compounds, so a missing competing phase is likelier than usual.", "Without spin–orbit coupling, the gap in r²SCAN of a compound of Pb, Bi or Po can be far wider than the real one, as it is in PbTe and Bi₂Te₃.", "With spin–orbit coupling a gap in r²SCAN is usually too narrow, so it needn't be nearer the real one than the gap without."], "structure": {"cell": {"a": 4.135, "c": 13.374}, "sites": [["Th", "4e", 0, 0, 0.3341], ["N", "4d", 0, 0.5, 0.25], ["Po", "2a", 0, 0, 0]], "relaxed_in": "r²SCAN", "starting_structure": "a guess, made by putting other elements into another crystal's structure, with its cell estimated from like compounds, by learned potentials and a fit to DFT's volumes"}, "values": {"filled_shells": {"Th 6d": {"electrons_per_atom": 1.8, "centre_eV": -2.97, "lower_mark_eV": -6.3, "upper_mark_eV": -1.7}, "Th 5f": {"electrons_per_atom": 0.6, "centre_eV": -1.93, "lower_mark_eV": -4.1, "upper_mark_eV": -0.8}, "N 2p": {"electrons_per_atom": 3.8, "centre_eV": -2.52, "lower_mark_eV": -3.7, "upper_mark_eV": -1.2}, "Po 6p": {"electrons_per_atom": 4.6, "centre_eV": -1.83, "lower_mark_eV": -3.6, "upper_mark_eV": -0.5}}, "shares_within_0.3_eV_of_the_valence_band_top_percent": {"Po 6p": 71, "N 2p": 12, "Th 5f": 10, "Th 6d": 5, "the rest": 3}, "shares_within_0.3_eV_of_the_conduction_band_bottom_percent": {"Th 6d": 64, "Th 5f": 12, "N 2p": 5, "Po 6p": 1, "the rest": 19}, "shares_of_the_highest_filled_state_percent": {"Po 6p": 71, "N 2p": 15, "Th 5f": 10, "Th 6d": 2, "the rest": 2}, "shares_of_the_lowest_empty_state_percent": {"Th 6d": 65, "Th 5f": 25, "the rest": 10}}, "ground_state": {"method": "r²SCAN", "program": "our DFT code", "energy_above_hull_meV_per_atom": 0, "magnetic_order": "none"}, "run_times": {"this_property": ["Our DFT code, r²SCAN single point with density of states (5 atoms, 7×7×7 k-mesh, 14×14×14 k-mesh for the density of states): 59 s on 4 vCPUs (Intel Xeon)."]}}